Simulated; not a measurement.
{"formula": "LuUF6", "space_group": "Fm-3m", "property": "orbital make-up of the electronic states", "method": {"name": "r²SCAN+U (U = 1 eV on uranium), with Löwdin's projections of the states", "program": "dft", "known_error": "We haven't tested it with a U on an f shell, and without a U another choice of orbitals often changes a share by 10 to 60% of itself, and typically moves a centre by 0.1 eV, or by 0.3 for an early metal's d and 0.7 for a metal's p."}, "notes": ["The DFT code projects the states on free atoms' orbitals, made orthogonal by Löwdin's method, and our own script averages over energy, so counts and shares are approximate.", "A shell's centre is the mean energy of the middle 80% of its filled states, over all its element's atoms, and its marks are the means around their 10% and 90% points. Its count includes its share of the bonds, so a formally empty shell has one too.", "What a shell has below the lowest energy that is counted, as in the 2s bands of N, O and F, is left out, so its count can be short.", "Energies are from the valence-band top, and states are counted down to −12 eV. A shell may have gaps between its marks, so its centre is a mean and needn't be a level. Weight in a distant band can pull a mark far out, and the centre too.", "The U lowers the filled states of the shell that it acts on and raises the empty ones, so these figures depend on its size.", "In reality the 5f states of U are much changed by spin–orbit coupling and by correlation, which are left out, so their figures are only a rough guide.", "The shares of the highest filled and the lowest empty state are means over any states that are degenerate with them. Those within 0.3 eV can differ, since a flatter band nearby can outweigh that state.", "The d shells of Lu and U are wide enough to take in part of the neighbours' states, so their weight in the filled states can be too high.", "r²SCAN puts Lu's filled 4f levels too high, so their centre is too shallow.", "These states are calculated without spin–orbit coupling, which would split Lu 4f.", "The remaining notes are on the crystal's structure and ground state.", "The ground state's moments on uranium are the spins alone, without the orbital moments that spin–orbit coupling brings. The real moments on uranium, and their order, may be quite different, or they may vanish.", "In our tests on UO₂, CeO₂ and CeF₃, the gap in r²SCAN+U was about 1 to 3 eV too narrow (against the measured gaps in Chen and Kaltsoyannis, J. Phys. Chem. C 126, 11426, 2022; Lukens et al., Chemical Science, 2023; and Itoh et al., Journal of Luminescence, 2009).", "With spin–orbit coupling a gap in r²SCAN+U is usually too narrow, so it needn't be nearer the real one than the gap without.", "r²SCAN+U can choose the wrong magnetic order, or give one to a crystal that really has none."], "caution": "Some of these results are doubtful; see the notes after them.", "values": {"filled_shells": {"Lu 5d": {"electrons_per_atom": 0.9, "centre_eV": -7.38, "lower_mark_eV": -8.3, "upper_mark_eV": -6.9}, "Lu 4f": {"electrons_per_atom": 14.0, "centre_eV": -5.13, "lower_mark_eV": -5.9, "upper_mark_eV": -4.9}, "U 6d": {"electrons_per_atom": 0.8, "centre_eV": -7.41, "lower_mark_eV": -8.4, "upper_mark_eV": -6.5}, "U 5f": {"electrons_per_atom": 3.2, "centre_eV": -0.02, "lower_mark_eV": -3.1, "upper_mark_eV": 0.0}, "F 2p": {"electrons_per_atom": 5.5, "centre_eV": -6.88, "lower_mark_eV": -7.9, "upper_mark_eV": -6.1}}, "shares_within_0.3_eV_of_the_valence_band_top_percent": {"U 5f": 97, "F 2p": 2}, "shares_within_0.3_eV_of_the_conduction_band_bottom_percent": {"F 2p": 1, "the rest": 99}, "shares_of_the_highest_filled_state_percent": {"U 5f": 97, "F 2p": 3}, "shares_of_the_lowest_empty_state_percent": {"the rest": 100}, "other_spins_edge_below_the_valence_band_top_eV": 4.88, "other_spins_edge_above_the_conduction_band_bottom_eV": 0.13, "top_and_bottom_have_opposite_spins": false}, "structure": {"cell": {"a": 8.937}, "sites": [["Lu", "4a", 0, 0, 0], ["U", "4b", 0.5, 0.5, 0.5], ["F", "24e", 0.2388, 0, 0]], "relaxed_in": "r²SCAN+U (U = 1 eV on uranium)", "starting_structure": "a calculated one from the Alexandria database"}, "ground_state": {"method": "r²SCAN+U", "program": "dft", "energy_above_hull_meV_per_atom": 137, "magnetic_order": "ferromagnetic", "kind_of_order_is_decided_in_this_method": false}, "notes_on_the_results": {"notes": ["The rest of the states lies in shells that aren't named, such as most elements' outer s, or in no orbital, as between the atoms. At the conduction-band bottom it is so large that the named shells are a poor description. Most metals' empty p shells aren't projected on, so their neighbours' counts and shares take in part of that weight.", "The remaining notes are on the crystal's structure and ground state.", "The magnetic order is undecided, since the lowest states are too close to rank with confidence.", "The gap depends on the order: in r²SCAN+U and on the same k-points, another state, with opposed spins and no net moment, has a gap that is 0.07 eV wider.", "The electrons with a U may settle in several states, and this is the lowest that a search found in this cell."]}, "run_times": {"this_property": ["r²SCAN+U single point with density of states (8 atoms, 5×5×5 k-mesh, 11×11×11 k-mesh for the density of states, spin-polarised): 14 s on 16 vCPUs (Intel Xeon)."]}}